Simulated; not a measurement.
{"formula": "LiTlS", "space_group": "P4/nmm", "property": "point defect", "of": {"defect": "interstitial Li"}, "method": {"name": "r²SCAN+rVV10 supercell at one k-point, searched from several starting structures in PBEsol, corrected for its size, and set against HSE06's band edges", "program": "VASP 6.6.1, with our DFT code for the band edges and the permittivity, and pydefect 0.10.1 for the correction"}, "notes": ["Charges from +1 to −1 were calculated, in a supercell of 48 atoms whose images lie 11.1 Å apart. There, at one mean-value k-point, away from Γ, VASP relaxed seven defect structures with PBEsol, and then, with r²SCAN+rVV10, the best at each charge that the defect held. A relaxation stops, often at its first step in the second functional, once it is predicted to gain under 4 meV more in the first or 8 meV in the second, and that gain is counted. One that runs out of steps may have up to 50 meV left. The size correction (after Kumagai and Oba) uses a static permittivity of 12 to 83 by axis.", "Only its likeliest places were calculated, so a lower one may have been missed. Only the nearest neighbours are listed, so longer bonds may be left out.", "The remaining notes are on the crystal's structure and ground state.", "The gap in r²SCAN+rVV10 is typically 20 to 30% too narrow, by our tests.", "With spin–orbit coupling a gap in r²SCAN+rVV10 is usually too narrow, so it needn't be nearer the real one than the gap without."], "structure": {"origin_choice": 2, "cell": {"a": 3.919, "c": 8.35}, "sites": [["Li", "2a", 0.75, 0.25, 0], ["Tl", "2c", 0.25, 0.25, 0.3427], ["S", "2c", 0.25, 0.25, 0.8288]], "relaxed_in": "r²SCAN+rVV10", "starting_structure": "a calculated one, made by putting other elements into a structure from the Materials Project or the Crystallography Open Database and relaxing it with the learned potential PET-OMat"}, "values": {"host_band_gap_eV": 1.51, "stable_charges": [1, 0], "transition_levels": [{"charges": "+1/0", "above_valence_band_eV": 1.51, "below_conduction_band_eV": 0.0, "kind": "shallow donor"}], "formation_energy_with_fermi_level_at_valence_band_top_eV": {"+1": -0.12, "0": 1.38, "-1": 3.13}, "formation_energy_with_fermi_level_in_mid_gap_eV": 0.63, "growth_for_these_energies": {"favours_the_defect": "most", "chemical_potentials_from_elements_at_0_K_eV": {"Li": -1.64}, "in_equilibrium_with": ["the phases into which the crystal would decompose, in its place", "elemental Tl", "solid Li₂S from the Materials Project", "solid Tl₂S from the Materials Project"]}, "opposite_growth": {"chemical_potentials_from_elements_at_0_K_eV": {"Li": -2.21}, "in_equilibrium_with": ["the phases into which the crystal would decompose, in its place", "solid Li₂S from the Materials Project", "solid Tl₂S from the Materials Project", "solid LiTlS₂ (structure by analogy)"], "adds_to_formation_energy_eV": 0.57}}, "ground_state": {"method": "r²SCAN+rVV10", "program": "our DFT code", "energy_above_hull_meV_per_atom": 34, "magnetic_order": "none"}, "notes_on_the_results": {"notes": ["Aligned by the mean electrostatic potential, HSE06's valence-band top lies 0.24 eV below r²SCAN+rVV10's, and its conduction-band bottom 0.06 eV above r²SCAN+rVV10's, whose gap is 1.21 eV with the supercell's settings. These values leave out spin–orbit coupling, which narrows the ground state's gap by 0.15 eV. Unless it is said below, a deep level stays put while those edges move, so its depth changes by that edge's shift.", "The level (+1/0) is shallow: no deeper state of its electron was found by a search that began in PBEsol, and a hydrogen-like model with a calculated band mass of 0.28 free-electron masses binds it by under 0.01 eV. No negative state was found to be stable in the gap (though the crossing (+1/−1) lies only 0.12 eV inside the conduction band).", "At a charge of +1, it has 2 S at 2.32 Å, 2 Tl at 2.66 Å and 1 Li at 2.76 Å.", "At a charge of −1 it or the atoms near it can rearrange, but the best such structure that was found misses being stable by 0.24 eV where it comes nearest: it has 2 S at 2.35 Å and 1 Li at 2.74 Å, and one Tl atom has moved 1.2 Å away from it.", "These energies put the crystal 34 meV per atom above its competing phases of other formulas, so it is taken as level with them, which narrows the chemical potentials' range or fixes them. From its element at 0 K, whatever else that would form, it costs 1.64 eV less.", "With the Fermi level less than 0.12 eV above the valence-band top its energy is below zero, so it would form until it had pushed the Fermi level back."], "on_the_method": {"known_error": "This sort of defect wasn't checked systematically, but donors' levels deeper than 0.1 eV were 0.4 eV from measured ones on average, and anion vacancies' 0.6 eV; formation energies were 0.5 eV off for Schottky and Frenkel pairs, nearly all in halides, and a like calculation of neutral oxygen vacancies was 0.8 eV off."}}, "run_times": {"this_property": ["Our DFT code, r²SCAN single point, 2 runs (6 atoms): 5 s (64 k-points) and 7 s (294 k-points) on 4 vCPUs (Intel Xeon).", "Our DFT code, r²SCAN single point with band energies, 4 runs (6 atoms): from 5 s (64 k-points, bands at 20 k-points) to 8 s (64 k-points, bands at 64 k-points) on 4 vCPUs (Intel Xeon), summing to 24 s.", "Our DFT code, HSE06 single point with band energies (6 atoms, 128 k-points, bands at 4 k-points): 35 s on 16 vCPUs (Intel Xeon).", "Our DFT code, r²SCAN DFPT Γ-point phonons, permittivity and Born charges with their ground state (6 atoms, 128 k-points, further k-points of its own for the field's response): 31 s on 16 vCPUs (Intel Xeon).", "Our DFT code, r²SCAN DFPT Γ-point phonons with their ground state (6 atoms, 432 k-points): 33 s on 16 vCPUs (Intel Xeon).", "pydefect, finite-size charge corrections, 7 runs: 2 to 3 s each on 4 vCPUs (AMD EPYC), summing to 18 s.", "Its runs, timed or not, include those on the perfect crystal, and any on an element, but not those behind its hull of competing phases."]}}